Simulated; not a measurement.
{"formula": "BaZn3ScGaO7", "space_group": "P6_3mc", "property": "dielectric response", "method": {"name": "r²SCAN perturbation theory, at 0 K", "program": "dft", "known_error": "In our tests against measurements, in r²SCAN, electronic permittivities under 5, in transition metals' compounds, were typically 10% off (4 crystals)."}, "notes": ["The indices and the reflectance, at normal incidence, hold well below the gap and above the vibrations, and the polarisability is by Clausius and Mossotti's relation. A single permittivity is a mean over directions, and the single index and the reflectance follow from the mean electronic permittivity. The principal indices are listed lowest first, and the birefringence is their spread.", "Tensors have x along a and y in the plane of a and b, and a Born tensor is that of the atom at its site's listed position, with a row for each direction of the field. An element's sites are numbered in the structure's order.", "The listed frequencies are harmonic, at Γ and transverse, with each degenerate set given once. Stability away from Γ wasn't calculated.", "The remaining notes are on the crystal's structure and ground state.", "The gap in r²SCAN is typically 20 to 30% too narrow, by our tests."], "caution": "Some of these results are doubtful; see the notes after them.", "values": {"static_permittivity": null, "electronic_permittivity": 3.93, "ionic_permittivity": null, "refractive_index": 1.98, "principal_refractive_indices": [1.98, 1.985, 1.985], "birefringence": 0.005, "reflectance_below_the_gap": 0.109, "electronic_polarisability_Å3_per_formula_unit": 19.8, "static_permittivity_tensor": null, "electronic_permittivity_tensor": [[3.94, 0, 0], [0, 3.94, 0], [0, 0, 3.92]], "born_charges_e": [{"site": "Ba", "mean": 2.74, "tensor": [[2.69, 0, 0], [0, 2.69, 0], [0, 0, 2.84]]}, {"site": "Zn", "mean": 2.01, "tensor": [[1.96, 0.09, -0.04], [0.09, 2.07, 0.03], [0.02, -0.01, 1.99]]}, {"site": "Sc", "mean": 4.01, "tensor": [[4.12, 0, 0], [0, 4.12, 0], [0, 0, 3.81]]}, {"site": "Ga", "mean": 2.74, "tensor": [[2.71, 0, 0], [0, 2.71, 0], [0, 0, 2.79]]}, {"site": "O1", "mean": -2.1, "tensor": [[-2.0, 0, 0], [0, -2.0, 0], [0, 0, -2.3]]}, {"site": "O2", "mean": -2.21, "tensor": [[-2.37, 0.37, -0.13], [0.37, -1.95, 0.07], [-0.14, 0.08, -2.31]]}, {"site": "O3", "mean": -2.26, "tensor": [[-2.5, 0.25, -0.47], [0.25, -2.21, 0.27], [-0.39, 0.22, -2.06]]}], "infrared_active_frequencies_cm-1": [21, 52, 63, 131, 155, 186, 195, 237, 269, 269, 306, 314, 456, 462, 469, 522, 581, 597, 599, 654, 659], "permittivity_that_each_adds": null, "other_optical_frequencies_cm-1": [27, 37, 58, 74, 89, 105, 109, 118, 134, 139, 159, 187, 190, 236, 279, 290, 313, 343, 448, 463, 515, 515, 520, 545, 561, 610, 615, 667, 694], "highest_polar_longitudinal_frequency_cm-1": 686}, "structure": {"cell": {"a": 6.202, "c": 10.073}, "sites": [["Ba", "2b", "1/3", "2/3", 0], ["Zn", "6c", 0.1728, 0.8272, 0.3207], ["Sc", "2b", "1/3", "2/3", 0.6404], ["Ga", "2a", 0, 0, 0.0717], ["O", "2a", 0, 0, 0.2556], ["O", "6c", 0.1643, 0.8357, 0.5156], ["O", "6c", 0.4916, 0.5084, 0.757]], "relaxed_in": "r²SCAN", "starting_structure": "a calculated one from the Materials Project"}, "ground_state": {"method": "r²SCAN", "program": "dft", "energy_above_hull_meV_per_atom": 0, "magnetic_order": "none"}, "notes_on_the_results": {"notes": ["The static permittivity is too unsure to count as a result. A polar vibration, at 21 cm⁻¹, is too near zero to tell whether the crystal would distort, since for such a vibration a real frequency under 31 cm⁻¹ can't be told from an imaginary one. As calculated, the static permittivity would be 27.1 in the plane of a and b and 37.5 along c, with a mean of 30.6. The polar vibrations' mean frequency, weighted by what each adds and taken over inverse squares, is only roughly 47 cm⁻¹.", "The lowest optical vibration's kinetic energy is 90% O, and the highest one's 90% O."]}, "run_times": {"this_property": ["r²SCAN DFPT Γ-point phonons, permittivity and Born charges with their ground state (26 atoms, 75 k-points, further k-points of its own for the field's response): 2.0 min on 16 vCPUs (AMD EPYC)."]}}